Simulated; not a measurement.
{"formula": "KTlI2", "space_group": "R-3m", "property": "refractive index and optical absorption", "method": {"name": "r²SCAN with spin–orbit coupling, by independent particles, with the shift that would give HSE06's gap without the coupling, and without excitons, local fields or phonons", "program": "dft", "known_error": "In our tests it missed 15 measured gaps of compounds of Tl, Pb or Bi by 0.4 eV on average, mostly too low, and eight refractive indices were 4% too high."}, "notes": ["Each transition is smeared by 0.1 eV, which limits how well an onset is placed.", "In our tests on five halides of Tl or Pb, HSE06's gap with the coupling was 0.4 to 1.0 eV narrower than the measured one.", "The remaining notes are on the crystal's structure and ground state.", "Without spin–orbit coupling, the gap in r²SCAN+rVV10 of a halide of Tl or Pb is typically about 10% too narrow.", "With spin–orbit coupling a gap in r²SCAN+rVV10 is usually too narrow, so it needn't be nearer the real one than the gap without."], "values": {"refractive_index_at_long_wavelengths": 2.04, "electronic_permittivity": 4.17, "refractive_index_at_589_nm": 2.15, "birefringence_at_long_wavelengths": 0.001, "birefringence_at_589_nm": 0.006, "abbe_number": 13, "onset_of_direct_absorption_at_1_per_μm_eV": 3.44, "onset_above_band_gap_eV": 0.09, "onset_of_direct_absorption_at_10_per_μm_eV": 3.88, "direct_absorption_at_589_nm_per_μm": 0, "efficiency_of_an_ideal_solar_cell_0.5_μm_thick_by_direct_absorption_percent": 1.6}, "structure": {"cell": {"a": 4.926, "c": 24.371}, "sites": [["K", "3a", 0, 0, 0], ["Tl", "3b", 0, 0, 0.5], ["I", "6c", 0, 0, 0.2504]], "relaxed_in": "r²SCAN+rVV10", "starting_structure": "a calculated one from the Alexandria database"}, "ground_state": {"method": "r²SCAN+rVV10", "program": "dft", "energy_above_hull_meV_per_atom": 15, "magnetic_order": "none"}, "notes_on_the_results": {"notes": ["Every transition is moved up by 0.32 eV, which without the coupling would make the least direct gap 3.75 eV, as in HSE06. The coupling narrows r²SCAN's least direct gap by 0.40 eV, to 3.03 eV, which the shift makes 3.35 eV. It narrows r²SCAN's band gap by 0.40 eV, and the same change turns the 3.75 eV in HSE06 into 3.35 eV.", "The polarisations' onsets lie close together: their spread, from where one reaches 1 per μm to where all do, is 0.01 eV.", "Up to 10 eV, the mean ε₂, smoothed by 0.1 eV, has peaks of 5.9 at 4.5 eV, 6.9 at 5.8 eV and 2.9 at 9.5 eV.", "Without the coupling, by the same functional and shift, absorption would reach 1 per μm at 3.99 eV, which is 0.24 eV above its band gap of 3.75 eV; the spread between polarisations would be 0.43 eV; the index at 589 nm would be 2.10; the Abbe number would be 16.1; a film's efficiency would be 0.1%.", "The remaining notes are on the crystal's structure and ground state.", "Another structure of this formula, one from OQMD in space group P4/mmm, lies 6 meV per atom below the crystal."]}, "run_times": {"this_property": ["r²SCAN single point, 2 runs (4 atoms): 4 s (64 k-points) and 9 s (256 k-points) on 4 vCPUs (Intel Xeon).", "r²SCAN single point with band energies, 2 runs (4 atoms, 64 k-points): 5 s (bands at 7 k-points) and 8 s (bands at 56 k-points) on 4 vCPUs (Intel Xeon).", "HSE06 single point with band energies (4 atoms, 32 k-points, bands at 2 k-points): 25 s on 16 vCPUs (Intel Xeon).", "r²SCAN+SOC single point with band energies (4 atoms, 64 k-points, with a search for the band edges over many further k-points): 6 s on 16 vCPUs (Intel Xeon).", "r²SCAN+SOC single point with independent-particle optics (4 atoms, 108 k-points, 13,500-point k-mesh for the optics, 114 bands): 12 min on 16 vCPUs (Intel Xeon).", "r²SCAN single point with independent-particle optics (4 atoms, 108 k-points, 13,500-point k-mesh for the optics, 57 bands): 45 s on 16 vCPUs (Intel Xeon).", "r²SCAN single point with independent-particle optics (4 atoms, 108 k-points, 57 bands, k·p interpolation between the k-points): 39 s on 4 vCPUs (Intel Xeon).", "Together these used 3.5 vCPU-hours."]}}